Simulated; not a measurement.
{"formula": "C14H12Cl2CuN4S2", "space_group": "P2_1", "property": "effective masses", "method": {"name": "r²SCAN+rVV10 without spin–orbit coupling or phonons, as the bare bands' conductivity masses, averaged over each edge's carriers at 300 K", "program": "The DFT code and BoltzTraP2 26.3.1"}, "notes": ["A carrier's mass is the harmonic mean over directions.", "The distance to the next band is the least at one k-point, among the states within 0.1 eV of the edge.", "The moments are held in their order, which a real crystal may have lost at 300 K. Another order, even of nearly the same energy, can halve or double a heavy mass.", "Values are capped at 50 mₑ. A heavier mass is only rough, and the interpolation's noise can make it far too light.", "Coordinates of k are in the reciprocal axes of the conventional cell.", "The remaining notes are on the crystal's structure and ground state.", "r²SCAN binds monovalent Cu in halides too weakly against divalent Cu and the metal, by 0.3 to 0.5 eV for each Cu atom in our tests against measurement. So it makes the real CuCl, CuBr and CuI unstable, and halides with less Cu too stable.", "Without a U, the gap in r²SCAN+rVV10 of a compound with moments on an open d shell can be several times too narrow.", "r²SCAN+rVV10 can choose the wrong magnetic order, or give one to a crystal that really has none."], "caution": "Some of these results are doubtful; see the notes after them.", "values": {"electron_mass_mₑ": "over 50", "electron_masses_by_direction_mₑ": {"at 9° from [10−1]": 44, "at 17° from [101]": "over 50", "along b": "over 50"}, "electron_density_of_states_mass_mₑ": 15, "effective_density_of_conduction_states_at_300_K_per_cm3": 1.5e+21, "conduction_bottom_at": "zone-boundary point k = (0.5, 0, 0)", "distance_to_the_next_conduction_band_of_its_spin_eV": 2.41, "hole_mass_mₑ": 7.9, "hole_masses_by_direction_mₑ": {"along b": 3.2, "at 2° from [101]": 16, "at 21° from a": "over 50"}, "hole_density_of_states_mass_mₑ": 10, "effective_density_of_valence_states_at_300_K_per_cm3": 8.2e+20, "valence_top_at": "Γ", "distance_to_the_next_valence_band_of_its_spin_eV": 0.01}, "structure": {"cell": {"a": 6.278, "b": 12.906, "c": 9.918, "beta": 108.52}, "sites": [["Cu", "2a", 0.2419, 0.0002, 0.1136], ["C", "2a", 0.0014, 0.5988, 0.4246], ["C", "2a", 0.0228, 0.5439, 0.5485], ["C", "2a", 0.0954, 0.4347, 0.7609], ["C", "2a", 0.1378, 0.0508, 0.3804], ["C", "2a", 0.1396, 0.8176, 0.6782], ["C", "2a", 0.1607, 0.8769, 0.7985], ["C", "2a", 0.1861, 0.1615, 0.6293], ["C", "2a", 0.3011, 0.822, 0.6087], ["C", "2a", 0.3245, 0.1146, 0.4352], ["C", "2a", 0.3467, 0.1693, 0.5594], ["C", "2a", 0.3458, 0.9421, 0.8493], ["C", "2a", 0.4271, 0.5643, 0.0186], ["C", "2a", 0.4877, 0.886, 0.6587], ["C", "2a", 0.4929, 0.4458, 0.2217], ["N", "2a", 0.0895, 0.99, 0.259], ["N", "2a", 0.1788, 0.3683, 0.8672], ["N", "2a", 0.3448, 0.6335, 0.9158], ["N", "2a", 0.3899, 0.0081, 0.9655], ["H", "2a", -0.0047, 0.7672, 0.6379], ["H", "2a", 0.0356, 0.8721, 0.8524], ["H", "2a", 0.1265, 0.5924, 0.3707], ["H", "2a", 0.0755, 0.336, 0.9159], ["H", "2a", 0.2079, 0.2037, 0.7271], ["H", "2a", 0.2064, 0.6744, 0.9149], ["H", "2a", 0.2787, 0.7761, 0.5137], ["H", "2a", 0.331, 0.3354, 0.88], ["H", "2a", 0.4478, 0.1223, 0.3803], ["H", "2a", 0.3863, 0.3892, 0.3949], ["H", "2a", 0.4535, 0.666, 0.871], ["H", "2a", 0.4909, 0.219, 0.6044], ["S", "2a", 0.2327, 0.4566, 0.6349], ["S", "2a", 0.288, 0.5374, 0.1421], ["Cl", "2a", 0.1643, 0.1751, 0.0886], ["Cl", "2a", 0.3284, 0.827, 0.1475]], "relaxed_in": "r²SCAN+rVV10", "starting_structure": "a measured one from the Crystallography Open Database"}, "ground_state": {"method": "r²SCAN+rVV10", "program": "dft", "energy_above_hull_meV_per_atom": 211, "magnetic_order": "antiferromagnetic", "kind_of_order_is_decided_in_this_method": false}, "notes_on_the_results": {"notes": ["Electrons, whose edge lies at the zone-boundary point k = (0.5, 0, 0): 44.4 mₑ at 9° from [10−1], 370 at 17° from [101] and 9300 along b, with a harmonic mean of 120. Their density-of-states mass, with all bands and valleys, is 15.2 mₑ. At the edge's own wavevector, the next band of its spin lies 2.41 eV higher. Among the states within 0.1 eV of the edge, that vertical distance is no smaller.", "Holes, whose edge lies at Γ: 3.19 mₑ along b, 16.4 at 2° from [101] and 180 at 21° from a, with a harmonic mean of 7.90. Their density-of-states mass, with all bands and valleys, is 10.2 mₑ. At the edge's own wavevector, the next band of its spin lies 0.24 eV lower. Among the states within 0.1 eV of the edge, that vertical distance falls to about 0.01 eV.", "HSE06 puts the conduction bottom near k = (0.38, 0, −0.15), so the electrons' masses may differ from these.", "HSE06 puts the valence top near k = (0.38, 0, −0.15), so the holes' masses may differ from these.", "The gap of these bands, 1.13 eV, is well under HSE06's, 2.44, but HSE06 can overstate the gaps of such compounds, so either may be the nearer.", "The remaining notes are on the crystal's structure and ground state.", "Its volume ends 5% smaller than in the measured structure from which it began. The calculation leaves out thermal and zero-point expansion.", "The magnetic order is undecided, since the lowest states are too close to rank with confidence."], "on_the_method": {"known_error": "We have no test on magnets or on crystals of molecules or on bands as narrow as its electrons' and holes', whose masses depend strongly on the functional, and whose real carriers often hop as small polarons."}}, "run_times": {"this_property": ["r²SCAN+rVV10 single point with band energies, 6 runs (70 atoms, 48 k-points, spin-polarised): from 50 s (bands at 1 k-point) to 6.5 min (bands at 320 k-points) on 16 vCPUs (AMD EPYC), summing to 25 min.", "BoltzTraP2, band interpolation and Boltzmann transport (70 atoms, 12 bands, 576 irreducible k-points): 6 s on 4 vCPUs (AMD EPYC).", "Together these used 6.6 vCPU-hours."]}}